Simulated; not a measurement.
{"formula": "GeV2O4F2", "space_group": "Pnma", "property": "surface energy and band edges", "of": {"face": "(1 1 0)", "termination": "O, with V at 0.24 Å beneath it as cut"}, "method": {"name": "r²SCAN+U (U = 1 eV on V) on a slab, with HSE06 for the band edges that are marked so", "program": "dft", "known_error": "Magnets with a gap are untested, and on ten faces of other crystals ionisation energies were on average 0.8 eV too low in r²SCAN and 0.4 eV off in HSE06, and up to 1.7 and 1.1 too low. No slab in those tests had a U."}, "notes": ["The slab was started in the crystal's magnetic order, and no other was tried at the face.", "The band edges are the crystal's own, and leave out the face's states in the gap.", "The moments are sizes, for each element's outermost atoms, however deep those lie. Each is within a sphere whose radius is about 0.4 of its atom's shortest bond, so a change in that bond at the face changes the value by that alone.", "The cut parts a slightly buckled plane of atoms, and a face that ends in the whole plane can have very different values.", "The cut breaks 12.6 V–O (1.95 to 2.06 Å) bonds per nm², for the two new faces together.", "The slab is bare and stoichiometric. A learned potential (PET-OMat) chose its cut and starting positions, from which r²SCAN+U relaxed it, with its middle held. A reconstruction may have been missed.", "The remaining notes are on the crystal's structure and ground state.", "In our tests on oxides, the gap in r²SCAN with a U missed measured ones by 0.5 eV on average, and was about as often too wide as too narrow.", "r²SCAN+U can choose the wrong magnetic order, or give one to a crystal that really has none."], "caution": "Some of these results are doubtful; see the notes after them.", "values": {"surface_energy_J_per_m2": 1.14, "ionisation_energy_eV": 5.49, "electron_affinity_eV": 4.02, "ionisation_energy_hse06_eV": 6.37, "electron_affinity_hse06_eV": 3.23, "gap_at_face_eV": 1.26, "filled_surface_states_above_valence_top_eV": 0.22, "tensile_surface_stress_averaged_over_directions_N_per_m": 0.2, "outer_atoms_move_out_from_slab_middle_A": {"O": -0.16}, "moment_within_spheres_of_topmost_atoms_μB": {"V": 1.49}, "their_moment_within_spheres_in_the_crystal_μB": {"V": 1.5}}, "structure": {"cell": {"a": 9.4, "b": 8.972, "c": 4.9}, "sites": [["Ge", "4c", 0.058, 0.25, 0.102], ["V", "8d", 0.1302, 0.5849, 0.4106], ["O", "4c", 0.2418, 0.25, 0.0528], ["O", "4c", 0.4662, 0.25, 0.7136], ["O", "8d", 0.0048, 0.0909, 0.2871], ["F", "8d", 0.2523, 0.5633, 0.0891]], "relaxed_in": "r²SCAN+U (U = 1 eV on V)", "starting_structure": "a measured one from the Crystallography Open Database", "slab": {"atoms": 108, "thickness_A": 19.5, "surface_cell": {"a": 4.9, "b": 12.99, "gamma": 90.0}}}, "ground_state": {"method": "r²SCAN+U", "program": "dft", "energy_above_hull_meV_per_atom": 0, "magnetic_order": "antiferromagnetic"}, "notes_on_the_results": {"notes": ["In HSE06 the crystal and the slab may have their open shells in different states, so its band edges are less sure.", "In the slab's middle, the orbitals that have a U started from the crystal's own filling. Near its faces they went on from a thinner slab's, which had started from that too. The free atoms were slightly shaken. Some or all of the outer V ions ended in another filling than the crystal's. The outer ions' other fillings weren't searched, and one may lie lower."]}, "run_times": {"this_property": ["The learned potential PET-OMat, first guess at the structure, which DFT may not use (36 atoms): 10 s on 4 vCPUs (AMD EPYC).", "The learned potential PET-OMat, screening and relaxations of candidate slabs, 4 runs: from 2.6 min (at most 96 atoms, 1 face) to 11 min (at most 200 atoms, 12 faces) on 16 vCPUs, summing to 20 min.", "r²SCAN+U relaxation in a fixed cell, 9 runs (spin-polarised): from 1.7 min (36 atoms, 40 k-points, 6 steps) to 21 min (108 atoms, 15 k-points, cell with vacuum, 8 steps) on 16 vCPUs, summing to 53 min.", "r²SCAN+U single point, 11 runs (spin-polarised): from 18 s (36 atoms, 45 k-points) to 13 min (108 atoms, 18 k-points, cell with vacuum) on 16 vCPUs, summing to 24 min.", "r²SCAN+U single point with band energies, 3 runs (spin-polarised): from 17 s (36 atoms, 45 k-points, bands at 1 k-point) to 7.0 min (108 atoms, 18 k-points, bands at 22 k-points, cell with vacuum) on 16 vCPUs (AMD EPYC), summing to 13 min.", "HSE06 single point (36 atoms, 45 k-points, spin-polarised): 3.0 min on 16 vCPUs (AMD EPYC).", "HSE06 single point, with its SCF unconverged, 2 runs (72 atoms, spin-polarised, cell with vacuum): 6.9 min (3 k-points) and 20 min (8 k-points) on 16 vCPUs (AMD EPYC).", "HSE06 single point, unfinished (72 atoms, 8 k-points, spin-polarised, cell with vacuum): 15 h on 16 vCPUs (Intel Xeon).", "HSE06 single point (72 atoms, 3 k-points, spin-polarised, cell with vacuum): 2.3 h on 16 vCPUs (AMD EPYC).", "Together these used 314 vCPU-hours.", "These runs were for 3 cuts of its faces together."]}}